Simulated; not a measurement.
{"formula": "LaZnSn", "space_group": "P6_3/mmc", "property": "surface energy and work function", "of": {"face": "(1 0 -1 0)", "termination": "half a plane of La, with ZnSn at 1.32 Å beneath it as cut"}, "method": {"name": "r²SCAN on a slab", "program": "dft", "known_error": "In our r²SCAN tests, work functions were 0.2 eV too low on average and up to 0.7 (37 faces of 16 crystals), and five elements' mean surface energies within 21% of measurement; compounds' are untested."}, "notes": ["The surface stress is rough: in our test on one face of a metal, it went from 0.8 to 1.9 N/m with the mesh and the thickness.", "The cut leaves half of one plane on each side, and a face that ends in a whole plane can have very different values.", "The cut breaks 17.6 La–Zn (3.11 to 3.78 Å), 12.6 La–Sn (3.34 to 3.51 Å) and 5.0 Zn–Sn (2.73 Å) bonds per nm², for the two new faces together.", "The slab is bare and stoichiometric. A learned potential (PET-OMat) chose its cut and starting positions, from which r²SCAN relaxed it. A reconstruction may have been missed, and no other thickness was tried.", "The values leave out spin–orbit coupling."], "values": {"surface_energy_J_per_m2": 1.28, "work_function_eV": 2.93, "tensile_surface_stress_averaged_over_directions_N_per_m": 0.8, "outer_atoms_move_out_from_slab_middle_A": {"La": {"least": -0.38, "greatest": -0.2}}}, "structure": {"cell": {"a": 4.581, "c": 17.359}, "sites": [["La", "2a", 0, 0, 0], ["La", "2b", 0, 0, 0.25], ["Zn", "4f", "1/3", "2/3", 0.1557], ["Sn", "4f", "1/3", "2/3", 0.617]], "relaxed_in": "r²SCAN", "starting_structure": "a calculated one from the Materials Project", "slab": {"atoms": 36, "thickness_A": 11.9, "surface_cell": {"a": 4.58, "b": 17.36, "gamma": 90.0}}}, "ground_state": {"method": "r²SCAN", "program": "dft", "energy_above_hull_meV_per_atom": 0, "magnetic_order": "none"}, "notes_on_the_results": {"notes": ["Another cut of this face gives 1.28 J/m²."]}, "run_times": {"this_property": ["The learned potential PET-OMat, first guess at the structure, which DFT may not use (12 atoms): 14 s on 4 vCPUs (AMD EPYC).", "The learned potential PET-OMat, screening and relaxations of candidate slabs, 3 runs (at most 112 atoms): from 27 s (1 face) to 6.2 min (14 faces) on 16 vCPUs, summing to 7.4 min.", "r²SCAN relaxation in a fixed cell, 5 runs (cell with vacuum): from 19 s (12 atoms, 64 k-points, 5 steps) to 2.8 min (36 atoms, 24 k-points, 6 steps) on 16 vCPUs (AMD EPYC), summing to 7.9 min.", "r²SCAN single point, 7 runs: from 35 s (24 atoms, 84 k-points, cell with vacuum) to 2.2 min (36 atoms, 48 k-points, cell with vacuum) on 16 vCPUs (AMD EPYC), summing to 8.5 min.", "r²SCAN single point, 2 runs (12 atoms): 37 s (576 k-points) and 47 s (144 k-points, cell with vacuum) on 4 vCPUs (AMD EPYC).", "Together these used 6.5 vCPU-hours.", "These runs were for 5 cuts of its faces together."]}}